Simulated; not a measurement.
{"formula": "BaMg2NiIn", "space_group": "P4/mmm", "property": "electric field gradients and quadrupole couplings", "method": {"name": "r²SCAN", "program": "dft", "known_error": "In our tests on 74 crystals, none a known magnet or with a U, 83 quadrupole couplings lay typically 10% from the measured ones, but small ones can be far off, and in four salts with nearly degenerate d orbitals Fe's Mössbauer splittings were mostly 1.6 to 3 times too large."}, "notes": ["The gradients are for atoms at rest. Vzz is the tensor's principal value of largest size. A coupling is the size of eQVzz/h, for the isotope's tabulated quadrupole moment Q (Stone, IAEA, INDC(NDS)-0833, 2021).", "Spin–orbit coupling is left out, which can move the gradients at and beside In. In our tests it moved some heavy elements' by next to nothing, and Bi's in Bi₂Se₃ by over half.", "The gradients are those of the magnetic state, whose order, uneven filling of the orbitals or slight distortion can give a site a gradient or an asymmetry that the structure's symmetry forbids. Where it makes a site's atoms differ, the largest is given. An NQR line leaves out the hyperfine field of that order, which would split it.", "The remaining notes are on the crystal's structure and ground state.", "r²SCAN can give a metal moments that are too large, or that the real one lacks, and can choose the wrong order."], "caution": "Some of these results are doubtful; see the notes after them.", "values": {"sites": {"Ba": {"Vzz_1e21_V_per_m2": null}, "Mg": {"Vzz_1e21_V_per_m2": -3.08, "asymmetry": 0.2, "isotope": "25Mg", "quadrupole_coupling_size_MHz": 14.8, "highest_NQR_line_MHz": 4.41}, "Ni": {"Vzz_1e21_V_per_m2": null}, "In": {"Vzz_1e21_V_per_m2": -23.0, "asymmetry": 0.0, "Vzz_axis": "along c (towards a neighbouring Ni)", "isotope": "115In", "quadrupole_coupling_size_MHz": 430, "highest_NQR_line_MHz": 71.7}}}, "structure": {"cell": {"a": 5.061, "c": 4.996}, "sites": [["Ba", "1a", 0, 0, 0], ["Mg", "2e", 0, 0.5, 0.5], ["Ni", "1d", 0.5, 0.5, 0.5], ["In", "1c", 0.5, 0.5, 0]], "relaxed_in": "r²SCAN", "starting_structure": "a calculated one from the Alexandria database"}, "ground_state": {"method": "r²SCAN", "program": "dft", "energy_above_hull_meV_per_atom": 101, "magnetic_order": "ferromagnetic"}, "notes_on_the_results": {"notes": ["In 10²¹ V/m², Vzz comes out as +1.25 (asymmetry 0.00) at Ba and +0.15 (asymmetry 0.00) at Ni. That isn't given as a value, since it changes much with the k-points.", "By Löwdin's projections, In's p orbital along the axis of Vzz holds 1.06 electrons, and the two across it 0.84 each on average. These counts move charge from anions to cations, so they compare only between sites with like neighbours, and to about 0.03 electron. In our tests such counts followed large changes of a gradient, but not always those of about 10%.", "At Mg, a coarser mesh of k-points may change the gradient by up to a quarter, or by 0.04 × 10²¹ V/m² where it is small."]}, "run_times": {"this_property": ["r²SCAN single point with electric field gradients (5 atoms, 3,168 k-points, spin-polarised): 53 s on 16 vCPUs (Intel Xeon).", "r²SCAN single point with electric field gradients (5 atoms, 1,458 k-points, spin-polarised): 2.9 min on 4 vCPUs (Intel Xeon).", "r²SCAN single point (5 atoms, 686 k-points, spin-polarised): 71 s on 4 vCPUs (Intel Xeon).", "Together these used 30 vCPU-minutes."]}}